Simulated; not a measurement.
{"series": "Core levels after adsorption of the compounds MMe3 on amorphous HfO₂ with 6.7 F per nm²", "what_changes": "the central atom M", "about": "These values are gathered from the members' own records, and the series may have further members that aren't given here. A pair of members is compared in the methods that have both. The methods disagree on it if two put it in opposite orders, each by more than any stated margin, and it's otherwise too close to tell if one is within that margin. Signs are counted likewise. A percentage is null where the mean size is within the margin. Agreement between methods doesn't show that they're right.", "quantities": [{"quantity": "shift of the named atom's line from the free molecule's, in eV", "methods_and_checks": ["Plane-wave PAW DFT in VASP 6.6.1, as the difference of total energies with and without a core hole, corrected on a surface for the hole's periodic images. Each functional takes the same structure, which r²SCAN+rVV10 in our DFT code relaxed, mostly from a learned potential's proposal. Each element's binding energies are tied to one measured line, so the functionals' agreement on their size shows little, and it's their changes between members that test them. The runs have a frozen core, and on our test molecules r²SCAN's 2p shifts of Al, Si, P and S were on average 6 to 7% larger than all-electron PySCF's, by up to 0.6 eV, and some metals' were off by as large a share or more. A small shift whose initial- and final-state parts nearly cancel can be off by a larger one. A member with unlike atoms of an element gives the sort that its note names. Unless the quantity names an element, that atom can be of another element from one member to the next, as the one that binds comes first. Outside metals each face has its own zero, its vacuum level, so a change of binding energy between faces includes that of their potentials, and spectra wouldn't show it as it stands. Members can differ in their site and coverage, and their own records have the known errors."], "members": [{"member": "AlMe3", "note": "2p3/2 of Al in AlMe3, bonded to 3 C, and to O of the surface; counted from free AlMe3's Al bonded to 3 C; its sort is unchecked against measurements", "r²SCAN": -1.07, "HSE06": -1.07, "PBEsol": -1.16}, {"member": "GaMe3", "note": "2p3/2 of Ga in GaMe3, bonded to 3 C, and to O of the surface; counted from free GaMe3's Ga bonded to 3 C; its sort is unchecked against measurements", "r²SCAN": -0.78, "HSE06": -0.75, "PBEsol": -0.85}, {"member": "InMe3", "note": "3d5/2 of In in InMe3, bonded to 3 C, and to O of the surface; counted from free InMe3's In bonded to 3 C; its sort is unchecked against measurements", "r²SCAN": -0.51, "HSE06": -0.49, "PBEsol": -0.59}], "agreement": {"margin": 0.1, "all methods": {"on_each_member's_sign": {"agree": 3, "disagree": 0}, "on_each_pair's_order": {"agree": 3, "disagree": 0}}, "HSE06 against r²SCAN": {"on_each_member's_sign": {"agree": 3, "disagree": 0}, "on_each_pair's_order": {"agree": 3, "disagree": 0}, "mean_difference": 0.0167, "mean_absolute_difference_as_percent_of_the_mean_size": 2.1, "mean_absolute_difference_in_changes_between_members_as_percent_of_their_mean_size": 5.4}, "PBEsol against r²SCAN": {"on_each_member's_sign": {"agree": 3, "disagree": 0}, "on_each_pair's_order": {"agree": 3, "disagree": 0}, "mean_difference": -0.08, "mean_absolute_difference_as_percent_of_the_mean_size": 10.2, "mean_absolute_difference_in_changes_between_members_as_percent_of_their_mean_size": 3.6}}}, {"quantity": "C 1s binding energy from the clean face's vacuum level, in eV", "methods_and_checks": ["Plane-wave PAW DFT in VASP 6.6.1, as the difference of total energies with and without a core hole, corrected on a surface for the hole's periodic images. Each functional takes the same structure, which r²SCAN+rVV10 in our DFT code relaxed, mostly from a learned potential's proposal. Each element's binding energies are tied to one measured line, so the functionals' agreement on their size shows little, and it's their changes between members that test them. The runs have a frozen core, and on our test molecules r²SCAN's 2p shifts of Al, Si, P and S were on average 6 to 7% larger than all-electron PySCF's, by up to 0.6 eV, and some metals' were off by as large a share or more. A small shift whose initial- and final-state parts nearly cancel can be off by a larger one. A member with unlike atoms of an element gives the sort that its note names. Unless the quantity names an element, that atom can be of another element from one member to the next, as the one that binds comes first. Outside metals each face has its own zero, its vacuum level, so a change of binding energy between faces includes that of their potentials, and spectra wouldn't show it as it stands. Members can differ in their site and coverage, and their own records have the known errors."], "members": [{"member": "AlMe3", "note": "1s of C in AlMe3, bonded to 3 H and Al, and to Hf of the surface; its sort is unchecked against measurements", "r²SCAN": 289.17, "HSE06": 289.24, "PBEsol": 289.2}, {"member": "GaMe3", "note": "1s of C in GaMe3, bonded to 3 H and Ga, and to Hf of the surface; its sort is unchecked against measurements", "r²SCAN": 289.37, "HSE06": 289.44, "PBEsol": 289.4}, {"member": "InMe3", "note": "1s of C in InMe3, bonded to 3 H and In, and to Hf of the surface; its sort is unchecked against measurements", "r²SCAN": 289.22, "HSE06": 289.3, "PBEsol": 289.27}], "agreement": {"margin": 0.1, "all methods": {"on_each_member's_sign": {"agree": 3, "disagree": 0}, "on_each_pair's_order": {"agree": 2, "disagree": 0, "too_close_to_tell": 1}}, "HSE06 against r²SCAN": {"on_each_member's_sign": {"agree": 3, "disagree": 0}, "on_each_pair's_order": {"agree": 2, "disagree": 0, "too_close_to_tell": 1}, "mean_difference": 0.0733, "mean_absolute_difference_as_percent_of_the_mean_size": 0.0, "mean_absolute_difference_in_changes_between_members_as_percent_of_their_mean_size": 5.0}, "PBEsol against r²SCAN": {"on_each_member's_sign": {"agree": 3, "disagree": 0}, "on_each_pair's_order": {"agree": 2, "disagree": 0, "too_close_to_tell": 1}, "mean_difference": 0.0367, "mean_absolute_difference_as_percent_of_the_mean_size": 0.0, "mean_absolute_difference_in_changes_between_members_as_percent_of_their_mean_size": 10.0}}}, {"quantity": "shift from the substrate's own line, of a surface atom that the species has changed, in eV", "methods_and_checks": ["Plane-wave PAW DFT in VASP 6.6.1, as the difference of total energies with and without a core hole, corrected on a surface for the hole's periodic images. Each functional takes the same structure, which r²SCAN+rVV10 in our DFT code relaxed, mostly from a learned potential's proposal. Each element's binding energies are tied to one measured line, so the functionals' agreement on their size shows little, and it's their changes between members that test them. The runs have a frozen core, and on our test molecules r²SCAN's 2p shifts of Al, Si, P and S were on average 6 to 7% larger than all-electron PySCF's, by up to 0.6 eV, and some metals' were off by as large a share or more. A small shift whose initial- and final-state parts nearly cancel can be off by a larger one. A member with unlike atoms of an element gives the sort that its note names. Unless the quantity names an element, that atom can be of another element from one member to the next, as the one that binds comes first. Outside metals each face has its own zero, its vacuum level, so a change of binding energy between faces includes that of their potentials, and spectra wouldn't show it as it stands. Members can differ in their site and coverage, and their own records have the known errors."], "members": [{"member": "AlMe3", "note": "4f7/2 of surface Hf bonded to 5 O and F, and to C of the species; its sort is unchecked against measurements", "r²SCAN": 0.78, "HSE06": 0.83, "PBEsol": 0.7}, {"member": "GaMe3", "note": "4f7/2 of surface Hf bonded to 5 O and F, and to C of the species; its sort is unchecked against measurements", "r²SCAN": 0.78, "HSE06": 0.82, "PBEsol": 0.7}, {"member": "InMe3", "note": "4f7/2 of surface Hf bonded to 5 O and F, and to C of the species; its sort is unchecked against measurements", "r²SCAN": 0.74, "HSE06": 0.78, "PBEsol": 0.67}], "agreement": {"margin": 0.1, "all methods": {"on_each_member's_sign": {"agree": 3, "disagree": 0}, "on_each_pair's_order": {"agree": 0, "disagree": 0, "too_close_to_tell": 3}}, "HSE06 against r²SCAN": {"on_each_member's_sign": {"agree": 3, "disagree": 0}, "on_each_pair's_order": {"agree": 0, "disagree": 0, "too_close_to_tell": 3}, "mean_difference": 0.0433, "mean_absolute_difference_as_percent_of_the_mean_size": 5.7, "mean_absolute_difference_in_changes_between_members_as_percent_of_their_mean_size": null}, "PBEsol against r²SCAN": {"on_each_member's_sign": {"agree": 3, "disagree": 0}, "on_each_pair's_order": {"agree": 0, "disagree": 0, "too_close_to_tell": 3}, "mean_difference": -0.0767, "mean_absolute_difference_as_percent_of_the_mean_size": 10.0, "mean_absolute_difference_in_changes_between_members_as_percent_of_their_mean_size": null}}}]}